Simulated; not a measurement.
{"formula": "CrRh3Pt2", "space_group": "Cmmm", "property": "plasma frequency and Fermi velocity", "method": {"name": "r²SCAN", "program": "The DFT code and BoltzTraP2 26.3.1", "known_error": "In our tests on 28 metals, its plasma frequencies missed the measured ones by 13% in the median and were mostly too high, most of all in the magnets Fe and FeSn, at 1.7 and 2.6 times the measured."}, "notes": ["BoltzTraP2 interpolated the bands from 12032 irreducible k-points. The sums over the Fermi surface are at 300 K, without spin–orbit coupling. The plasma frequency is Drude's, unscreened. All electrons are taken to have one mean free path λ, which isn't calculated. Correlations that make electrons heavier are left out.", "These are the figures of the magnetic order that is given, and can change much with that order.", "The remaining notes are on the crystal's structure and ground state.", "r²SCAN puts the magnetic metals Cr, Fe and Co too low in energy beside many of their compounds, so one that has been made can seem unstable, most of all where that element is among its competing phases.", "r²SCAN can give a metal moments that are too large, or that the real one lacks, and can choose the wrong order."], "values": {"plasma_frequency_eV": 3.78, "rms_fermi_velocity_1e5_m_per_s": 2.55, "resistivity_times_mean_free_path_1e-16_ohm_m2": 9.85, "lowest_plasma_frequency_eV": 2.99, "highest_plasma_frequency_eV": 4.25, "resistivity_times_mean_free_path_along_best_axis_1e-16_ohm_m2": 8.0, "resistivity_times_mean_free_path_along_worst_axis_1e-16_ohm_m2": 14.1}, "structure": {"cell": {"a": 3.836, "b": 11.507, "c": 7.674}, "sites": [["Cr", "4i", 0, 0.1656, 0], ["Rh", "4k", 0, 0, 0.2437], ["Rh", "8n", 0, 0.3304, 0.2374], ["Pt", "2b", 0.5, 0, 0], ["Pt", "2c", 0.5, 0, 0.5], ["Pt", "4j", 0, 0.1678, 0.5]], "relaxed_in": "r²SCAN", "starting_structure": "a calculated one from the Alexandria database"}, "ground_state": {"method": "r²SCAN", "program": "dft", "energy_above_hull_meV_per_atom": 68, "magnetic_order": "antiferromagnetic"}, "notes_on_the_results": {"notes": ["The plasma frequency is 4.25 eV along a, 3.99 along b and 2.99 along c, with a root mean square of 3.78. On their own k-mesh, these sums have 1.19 states per eV and atom at the Fermi level.", "The resistivity times λ is 8.00 × 10⁻¹⁶ Ω m² along a, 9.23 along b and 14.1 along c, with a harmonic mean of 9.85."]}, "run_times": {"this_property": ["r²SCAN single point with band energies, 100 runs (24 atoms, 324 k-points, spin-polarised): from 48 s (bands at 44 k-points) to 8.2 min (bands at 246 k-points) on 16 vCPUs, summing to 5.5 h.", "BoltzTraP2, band interpolation and Boltzmann transport, 5 runs (24 atoms, 36 bands): from 6 s (44 irreducible k-points) to 44 s (1,961 irreducible k-points) on 4 vCPUs (AMD EPYC), summing to 76 s.", "BoltzTraP2, band interpolation and Boltzmann transport, 2 runs (24 atoms, 36 bands): 2.1 min (5,719 irreducible k-points) and 13 min (12,032 irreducible k-points) on 32 vCPUs (AMD EPYC).", "Together these used 96 vCPU-hours."]}}